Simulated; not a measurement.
{"material": "monolayer PtS₂ on PtTe", "family": "contacts to monolayer semiconductors", "design": {"channel": "PtS2", "contact": "PtTe", "face": null}, "system": "monolayer PtS₂ on PtTe", "channel": "PtS₂", "contact": "PtTe", "contact_structure": "rhombohedral", "contact_face": "(0001)", "method": "One unstrained sheet on a slab of the contact, relaxed in r²SCAN+rVV10 by our DFT code, with 0.1 eV of Gaussian smearing, from a structure that the learned potential PET-MAD had chosen and relaxed. The free sheet's HSE06 band edges, with spin–orbit shifts from r²SCAN in VASP, are placed by the electrostatic potential at the sheet's innermost atoms. The values are the cells' weighted mean.", "check_against_measurements": {"summary": "Against published spectra of 18 monolayers on clean conductors (such as those of Bruix et al.), hole barriers were 0.20 eV off (root mean square, and 0.64 at worst), and the change from one channel to another 0.13 eV off, while three monolayer transistors' electron barriers (Xing et al. and Liu et al.) were 0.16 to 0.63 eV under the calculated ones. The change from one contact to another is much less sure: in those spectra it was 0.23 eV off, no better than predicting no change (0.20), and in devices, mostly of thicker flakes that were calculated as one sheet, it was 0.34 eV off against 0.42, a gain that rests on one laboratory's series, with only 5 of 14 large calculated changes measured at half their size or more. One more measured contact gave no result, as its relaxation didn't settle. A later comparison, with one spectrum each of MoSSe, WSSe, PtTe₂, phosphorene, arsenene and PbI₂ (such as that of Sakano et al.), was worse: their hole barriers were 0.38 eV off (0.73 for phosphorene), and a change of channel 0.41 eV, against 0.73 for predicting none. Beyond those, only the dichalcogenides of Mo and W, PtSe₂, InSe and GaSe were compared. The other properties, the metallic compounds and most of the other contacts weren't.", "properties": {"electron barrier": {"bar": "missed, with an error of 0.23 eV in a change of contact in spectra, against 0.20 for predicting no change, though it met the bar in devices and, over all the spectra, for a change of channel", "least_change_taken_as_resolved": "0.45 eV"}, "hole barrier": {"bar": "missed, with an error of 0.23 eV in a change of contact in spectra, against 0.20 for predicting no change, though it met the bar in devices and, over all the spectra, for a change of channel", "least_change_taken_as_resolved": "0.45 eV"}}, "failed": {"a barrier's change between two contacts, against spectra": "an error in a change of 0.23 eV, against a bar of 0.40 and 0.20 for predicting no change, though it beat that against devices"}}, "limits": "This is an ideal, clean and static contact to an undoped sheet, unlike a metal that is evaporated straight onto one. The free sheet's edges are moved rigidly, which leaves out the contact's screening of the gap and the mixing of their states. Barriers read from transistors can be far lower. Only pure Fe, Co and Ni have spin, and no charge density wave is looked for. The sheet can shift one thin slab's work function by up to about 0.3 eV.", "definitions": "The electron barrier is the sheet's conduction edge less the Fermi level, and the hole barrier the Fermi level less its valence edge. The spacing is between the two facing planes of atoms. The work of separation parts the two without letting either relax.", "free_sheet": {"structure": "1T", "lattice_A": [3.523, 3.523], "ionisation_energy_eV": 6.964, "electron_affinity_eV": 4.313}, "values": {"electron_barrier_eV": 0.86, "hole_barrier_eV": 1.791, "work_function_of_slab_underside_eV": 4.772, "vacuum_level_change_on_adding_sheet_eV": 0.392, "rigid_work_of_separation_J_per_m2": 0.333, "spacing_between_outer_planes_A": 3.254}, "cells": [{"contact_thickness": "2 layers", "contact_strains": [0.0085, 0.0085], "area_A2": 96.75, "weight": 0.61, "values": {"electron_barrier_eV": 0.87, "hole_barrier_eV": 1.781, "work_function_of_slab_underside_eV": 4.794, "vacuum_level_change_on_adding_sheet_eV": 0.38, "rigid_work_of_separation_J_per_m2": 0.33, "spacing_between_outer_planes_A": 3.251}, "largest_force_eV_per_A": 0.039, "structure_from_learned_potential": {"cell_A": [[10.57, 0.0, 0.0], [-5.285, 9.154, 0.0], [0.0, 0.0, 30.4]], "symbols": ["Pt", "S", "S", "Pt", "S", "S", "Pt", "S", "S", "Pt", "S", "S", "Pt", "S", "S", "Pt", "S", "S", "Pt", "S", "S", "Pt", "S", "S", "Pt", "S", "S", "Te", "Te", "Te", "Te", "Te", "Te", "Te", "Pt", "Pt", "Pt", "Pt", "Pt", "Pt", "Pt", "Pt", "Pt", "Pt", "Pt", "Pt", "Pt", "Pt", "Te", "Te", "Te", "Te", "Te", "Te", "Te", "Te", "Te", "Te", "Te", "Te", "Te", "Te", "Pt", "Pt", "Pt", "Pt", "Pt", "Pt", "Pt", "Pt", "Pt", "Pt", "Pt", "Pt", "Pt", "Pt", "Te", "Te", "Te", "Te", "Te", "Te", "Te"], "positions_A": [[-0.344, 1.125, 22.128], [-0.357, 3.166, 23.371], [1.41, 2.145, 20.855], [-2.115, 4.188, 22.107], [-2.117, 6.218, 23.363], [-0.359, 5.215, 20.861], [-3.87, 7.234, 22.11], [-3.852, 9.268, 23.372], [-2.11, 8.271, 20.861], [3.178, 1.142, 22.11], [3.165, 3.18, 23.365], [4.951, 2.167, 20.875], [1.398, 4.185, 22.11], [1.388, 6.209, 23.383], [3.147, 5.214, 20.877], [-0.358, 7.243, 22.121], [-0.358, 9.284, 23.383], [1.41, 8.276, 20.925], [6.701, 1.148, 22.144], [6.69, 3.199, 23.375], [8.474, 2.137, 20.897], [4.93, 4.198, 22.11], [4.94, 6.223, 23.376], [6.692, 5.203, 20.85], [3.164, 7.236, 22.144], [3.179, 9.276, 23.4], [4.919, 8.237, 20.899], [0.006, 0.03, 17.683], [3.754, 1.292, 17.711], [0.756, 3.925, 17.713], [-2.267, 6.526, 17.715], [7.516, 2.635, 17.689], [4.552, 5.235, 17.701], [1.512, 7.824, 17.655], [3.796, 7.412, 16.477], [-3.019, 8.701, 16.474], [-0.774, 2.202, 16.482], [6.797, 4.808, 16.451], [6.021, 0.869, 16.485], [3.024, 3.487, 16.498], [-0.015, 6.083, 16.467], [1.502, 1.748, 15.021], [5.279, 3.05, 15.003], [2.268, 5.668, 15.01], [-0.76, 8.276, 14.996], [-1.516, 4.363, 14.977], [6.039, 6.98, 14.978], [8.297, 0.442, 15.006], [-0.006, 0.015, 13.775], [3.765, 1.309, 13.783], [0.761, 3.924, 13.778], [-2.266, 6.544, 13.753], [7.54, 2.613, 13.768], [4.525, 5.229, 13.77], [1.511, 7.846, 13.777], [3.775, 7.41, 10.929], [-3.02, 8.718, 10.929], [-0.755, 2.18, 10.929], [6.795, 4.795, 10.929], [6.04, 0.872, 10.929], [3.02, 3.487, 10.929], [0.0, 6.102, 10.929], [2.265, 5.667, 9.692], [6.04, 6.974, 9.692], [8.305, 0.436, 9.692], [5.285, 3.051, 9.692], [-0.755, 8.282, 9.692], [1.51, 1.744, 9.692], [-1.51, 4.359, 9.692], [0.0, 0.0, 8.21], [3.775, 1.308, 8.21], [0.755, 3.923, 8.21], [-2.265, 6.538, 8.21], [7.55, 2.615, 8.21], [4.53, 5.231, 8.21], [1.51, 7.846, 8.21], [3.775, 7.41, 7.0], [-3.02, 8.718, 7.0], [-0.755, 2.18, 7.0], [6.795, 4.795, 7.0], [6.04, 0.872, 7.0], [3.02, 3.487, 7.0], [0.0, 6.102, 7.0]]}, "structure_after_dft": {"cell_A": [[10.57, 0.0, 0.0], [-5.285, 9.154, 0.0], [0.0, 0.0, 30.4]], "symbols": ["Pt", "S", "S", "Pt", "S", "S", "Pt", "S", "S", "Pt", "S", "S", "Pt", "S", "S", "Pt", "S", "S", "Pt", "S", "S", "Pt", "S", "S", "Pt", "S", "S", "Te", "Te", "Te", "Te", "Te", "Te", "Te", "Pt", "Pt", "Pt", "Pt", "Pt", "Pt", "Pt", "Pt", "Pt", "Pt", "Pt", "Pt", "Pt", "Pt", "Te", "Te", "Te", "Te", "Te", "Te", "Te", "Te", "Te", "Te", "Te", "Te", "Te", "Te", "Pt", "Pt", "Pt", "Pt", "Pt", "Pt", "Pt", "Pt", "Pt", "Pt", "Pt", "Pt", "Pt", "Pt", "Te", "Te", "Te", "Te", "Te", "Te", "Te"], "positions_A": [[-0.345, 1.126, 22.132], [-0.361, 3.163, 23.367], [1.411, 2.145, 20.863], [-2.114, 4.188, 22.104], [-2.117, 6.215, 23.352], [-0.353, 5.211, 20.86], [-3.871, 7.234, 22.106], [-3.852, 9.26, 23.368], [-2.107, 8.269, 20.858], [3.178, 1.141, 22.116], [3.168, 3.179, 23.367], [4.947, 2.164, 20.873], [1.399, 4.185, 22.118], [1.388, 6.21, 23.38], [3.148, 5.211, 20.875], [-0.358, 7.243, 22.122], [-0.353, 9.282, 23.379], [1.412, 8.274, 20.912], [6.7, 1.147, 22.144], [6.692, 3.198, 23.368], [8.472, 2.135, 20.886], [4.931, 4.197, 22.111], [4.941, 6.224, 23.368], [6.691, 5.202, 20.848], [3.164, 7.236, 22.145], [3.179, 9.273, 23.394], [4.919, 8.241, 20.889], [0.01, 0.029, 17.609], [3.754, 1.295, 17.646], [0.751, 3.922, 17.648], [-2.271, 6.527, 17.64], [7.514, 2.639, 17.614], [4.551, 5.234, 17.635], [1.507, 7.82, 17.572], [3.794, 7.414, 16.417], [-3.015, 8.706, 16.409], [-0.777, 2.198, 16.42], [6.791, 4.81, 16.382], [6.022, 0.87, 16.424], [3.019, 3.49, 16.441], [-0.018, 6.08, 16.403], [1.502, 1.747, 14.969], [5.275, 3.049, 14.952], [2.267, 5.669, 14.959], [-0.754, 8.275, 14.942], [-1.519, 4.356, 14.923], [6.037, 6.984, 14.925], [8.295, 0.437, 14.952], [-0.01, 0.016, 13.718], [3.761, 1.306, 13.731], [0.762, 3.925, 13.728], [-2.268, 6.543, 13.711], [7.538, 2.608, 13.715], [4.524, 5.225, 13.722], [1.512, 7.844, 13.713], [3.775, 7.41, 10.978], [-3.02, 8.718, 10.978], [-0.755, 2.18, 10.978], [6.795, 4.795, 10.978], [6.04, 0.872, 10.978], [3.02, 3.487, 10.978], [0.0, 6.102, 10.978], [2.265, 5.667, 9.75], [6.04, 6.974, 9.75], [8.305, 0.436, 9.75], [5.285, 3.051, 9.75], [-0.755, 8.282, 9.75], [1.51, 1.744, 9.75], [-1.51, 4.359, 9.75], [0.0, 0.0, 8.285], [3.775, 1.308, 8.285], [0.755, 3.923, 8.285], [-2.265, 6.538, 8.285], [7.55, 2.615, 8.285], [4.53, 5.231, 8.285], [1.51, 7.846, 8.285], [3.775, 7.41, 7.067], [-3.02, 8.718, 7.067], [-0.755, 2.18, 7.067], [6.795, 4.795, 7.067], [6.04, 0.872, 7.067], [3.02, 3.487, 7.067], [0.0, 6.102, 7.067]]}}, {"contact_thickness": "2 layers", "contact_strains": [-0.0133, -0.0133], "area_A2": 172.01, "weight": 0.39, "values": {"electron_barrier_eV": 0.844, "hole_barrier_eV": 1.807, "work_function_of_slab_underside_eV": 4.738, "vacuum_level_change_on_adding_sheet_eV": 0.411, "rigid_work_of_separation_J_per_m2": 0.338, "spacing_between_outer_planes_A": 3.259}, "largest_force_eV_per_A": 0.005, "structure_from_learned_potential": {"cell_A": [[14.093, 0.0, 0.0], [-7.047, 12.205, 0.0], [0.0, 0.0, 30.855]], "symbols": ["Pt", "S", "S", "Pt", "S", "S", "Pt", "S", "S", "Pt", "S", "S", "Pt", "S", "S", "Pt", "S", "S", "Pt", "S", "S", "Pt", "S", "S", "Pt", "S", "S", "Pt", "S", "S", "Pt", "S", "S", "Pt", "S", "S", "Pt", "S", "S", "Pt", "S", "S", "Pt", "S", "S", "Pt", "S", "S", "Te", "Te", "Te", "Te", "Te", "Te", "Te", "Te", "Te", "Te", "Te", "Te", "Te", "Pt", "Pt", "Pt", "Pt", "Pt", "Pt", "Pt", "Pt", "Pt", "Pt", "Pt", "Pt", "Pt", "Pt", "Pt", "Pt", "Pt", "Pt", "Pt", "Pt", "Pt", "Pt", "Pt", "Pt", "Pt", "Pt", "Te", "Te", "Te", "Te", "Te", "Te", "Te", "Te", "Te", "Te", "Te", "Te", "Te", "Te", "Te", "Te", "Te", "Te", "Te", "Te", "Te", "Te", "Te", "Te", "Te", "Te", "Pt", "Pt", "Pt", "Pt", "Pt", "Pt", "Pt", "Pt", "Pt", "Pt", "Pt", "Pt", "Pt", "Pt", "Pt", "Pt", "Pt", "Pt", "Pt", "Pt", "Pt", "Pt", "Pt", "Pt", "Pt", "Pt", "Te", "Te", "Te", "Te", "Te", "Te", "Te", "Te", "Te", "Te", "Te", "Te", "Te"], "positions_A": [[-0.45, 1.53, 22.576], [-0.436, 3.595, 23.789], [1.288, 2.524, 21.275], [-2.209, 4.601, 22.521], [-2.226, 6.657, 23.727], [-0.448, 5.59, 21.242], [-3.983, 7.654, 22.456], [-3.968, 9.676, 23.716], [-2.219, 8.669, 21.196], [-5.747, 10.687, 22.502], [-5.7, 12.711, 23.779], [-4.003, 11.707, 21.23], [3.075, 1.532, 22.484], [3.082, 3.574, 23.734], [4.836, 2.565, 21.222], [1.306, 4.583, 22.488], [1.282, 6.619, 23.735], [3.053, 5.615, 21.22], [-0.467, 7.647, 22.463], [-0.489, 9.672, 23.731], [1.295, 8.696, 21.25], [-2.22, 10.7, 22.458], [-2.211, 12.728, 23.732], [-0.443, 11.75, 21.25], [6.595, 1.562, 22.5], [6.581, 3.61, 23.744], [8.39, 2.576, 21.301], [4.826, 4.601, 22.467], [4.809, 6.624, 23.737], [6.591, 5.624, 21.223], [3.041, 7.646, 22.495], [3.022, 9.656, 23.796], [4.788, 8.694, 21.282], [1.287, 10.709, 22.528], [1.271, 12.746, 23.804], [3.065, 11.75, 21.359], [10.115, 1.56, 22.594], [10.108, 3.632, 23.8], [11.889, 2.537, 21.354], [8.357, 4.618, 22.499], [8.347, 6.661, 23.73], [10.136, 5.601, 21.246], [6.572, 7.652, 22.484], [6.595, 9.659, 23.781], [8.319, 8.665, 21.228], [4.807, 10.696, 22.58], [4.83, 12.731, 23.855], [6.547, 11.708, 21.338], [0.032, 0.036, 18.055], [3.797, 0.949, 18.079], [1.072, 3.802, 18.078], [-1.654, 6.585, 18.069], [-4.316, 9.403, 18.071], [7.55, 1.841, 18.068], [4.876, 4.69, 18.105], [2.185, 7.495, 18.079], [-0.543, 10.29, 18.07], [11.341, 2.836, 18.048], [8.647, 5.635, 18.071], [6.009, 8.444, 18.074], [3.267, 11.231, 18.046], [5.459, 10.638, 16.796], [-4.858, 11.586, 16.77], [-0.553, 2.226, 16.798], [10.814, 5.028, 16.769], [8.162, 7.828, 16.768], [5.942, 0.273, 16.775], [3.243, 3.142, 16.804], [0.523, 5.975, 16.779], [-2.174, 8.76, 16.747], [9.734, 1.231, 16.796], [7.03, 4.05, 16.799], [4.361, 6.88, 16.804], [1.625, 9.673, 16.776], [1.615, 1.584, 15.286], [5.403, 2.489, 15.289], [2.71, 5.338, 15.293], [-0.003, 8.145, 15.245], [-2.718, 10.945, 15.238], [9.2, 3.43, 15.283], [6.52, 6.252, 15.285], [3.818, 9.076, 15.29], [1.075, 11.872, 15.273], [-1.099, 4.405, 15.272], [-3.79, 7.201, 15.235], [7.61, 10.02, 15.263], [11.925, 0.632, 15.296], [-0.003, 0.012, 13.996], [3.775, 0.947, 13.982], [1.082, 3.777, 14.0], [-1.621, 6.578, 13.952], [-4.339, 9.386, 13.944], [7.574, 1.866, 13.997], [4.878, 4.692, 14.009], [2.186, 7.523, 13.99], [-0.544, 10.331, 13.954], [11.377, 2.817, 14.0], [8.673, 5.616, 13.978], [5.979, 8.444, 13.994], [3.261, 11.266, 14.003], [5.42, 10.64, 11.092], [-4.878, 11.579, 11.092], [-0.542, 2.191, 11.092], [10.841, 5.007, 11.092], [8.131, 7.824, 11.092], [5.962, 0.313, 11.092], [3.252, 3.13, 11.092], [0.542, 5.946, 11.092], [-2.168, 8.763, 11.092], [9.757, 1.252, 11.092], [7.047, 4.068, 11.092], [4.336, 6.885, 11.092], [1.626, 9.701, 11.092], [3.794, 9.076, 9.796], [7.589, 10.014, 9.796], [11.925, 0.626, 9.796], [9.215, 3.442, 9.796], [6.504, 6.259, 9.796], [-2.71, 10.953, 9.796], [1.626, 1.565, 9.796], [-1.084, 4.381, 9.796], [-3.794, 7.198, 9.796], [1.084, 11.892, 9.796], [5.42, 2.504, 9.796], [2.71, 5.32, 9.796], [0.0, 8.137, 9.796], [0.0, 0.0, 8.282], [3.794, 0.939, 8.282], [1.084, 3.755, 8.282], [-1.626, 6.572, 8.282], [-4.336, 9.388, 8.282], [7.589, 1.878, 8.282], [4.878, 4.694, 8.282], [2.168, 7.511, 8.282], [-0.542, 10.327, 8.282], [11.383, 2.816, 8.282], [8.673, 5.633, 8.282], [5.962, 8.45, 8.282], [3.252, 11.266, 8.282], [5.42, 10.64, 7.0], [-4.878, 11.579, 7.0], [-0.542, 2.191, 7.0], [10.841, 5.007, 7.0], [8.131, 7.824, 7.0], [5.962, 0.313, 7.0], [3.252, 3.13, 7.0], [0.542, 5.946, 7.0], [-2.168, 8.763, 7.0], [9.757, 1.252, 7.0], [7.047, 4.068, 7.0], [4.336, 6.885, 7.0], [1.626, 9.701, 7.0]]}, "structure_after_dft": {"cell_A": [[14.093, 0.0, 0.0], [-7.047, 12.205, 0.0], [0.0, 0.0, 30.855]], "symbols": ["Pt", "S", "S", "Pt", "S", "S", "Pt", "S", "S", "Pt", "S", "S", "Pt", "S", "S", "Pt", "S", "S", "Pt", "S", "S", "Pt", "S", "S", "Pt", "S", "S", "Pt", "S", "S", "Pt", "S", "S", "Pt", "S", "S", "Pt", "S", "S", "Pt", "S", "S", "Pt", "S", "S", "Pt", "S", "S", "Te", "Te", "Te", "Te", "Te", "Te", "Te", "Te", "Te", "Te", "Te", "Te", "Te", "Pt", "Pt", "Pt", "Pt", "Pt", "Pt", "Pt", "Pt", "Pt", "Pt", "Pt", "Pt", "Pt", "Pt", "Pt", "Pt", "Pt", "Pt", "Pt", "Pt", "Pt", "Pt", "Pt", "Pt", "Pt", "Pt", "Te", "Te", "Te", "Te", "Te", "Te", "Te", "Te", "Te", "Te", "Te", "Te", "Te", "Te", "Te", "Te", "Te", "Te", "Te", "Te", "Te", "Te", "Te", "Te", "Te", "Te", "Pt", "Pt", "Pt", "Pt", "Pt", "Pt", "Pt", "Pt", "Pt", "Pt", "Pt", "Pt", "Pt", "Pt", "Pt", "Pt", "Pt", "Pt", "Pt", "Pt", "Pt", "Pt", "Pt", "Pt", "Pt", "Pt", "Te", "Te", "Te", "Te", "Te", "Te", "Te", "Te", "Te", "Te", "Te", "Te", "Te"], "positions_A": [[-0.452, 1.531, 22.565], [-0.44, 3.588, 23.774], [1.289, 2.526, 21.265], [-2.212, 4.6, 22.511], [-2.226, 6.653, 23.708], [-0.452, 5.586, 21.229], [-3.984, 7.654, 22.446], [-3.968, 9.675, 23.7], [-2.221, 8.668, 21.186], [-5.748, 10.689, 22.497], [-5.704, 12.71, 23.765], [-4.003, 11.71, 21.221], [3.074, 1.533, 22.481], [3.08, 3.57, 23.726], [4.837, 2.565, 21.22], [1.304, 4.583, 22.485], [1.279, 6.618, 23.72], [3.053, 5.611, 21.218], [-0.468, 7.647, 22.452], [-0.486, 9.67, 23.711], [1.298, 8.692, 21.235], [-2.221, 10.7, 22.448], [-2.208, 12.726, 23.718], [-0.442, 11.746, 21.236], [6.595, 1.56, 22.494], [6.584, 3.608, 23.734], [8.387, 2.575, 21.284], [4.824, 4.601, 22.468], [4.806, 6.626, 23.728], [6.587, 5.624, 21.22], [3.041, 7.647, 22.489], [3.022, 9.658, 23.779], [4.79, 8.693, 21.27], [1.288, 10.709, 22.517], [1.277, 12.745, 23.785], [3.066, 11.747, 21.336], [10.114, 1.559, 22.58], [10.109, 3.628, 23.781], [11.887, 2.536, 21.331], [8.355, 4.617, 22.492], [8.347, 6.66, 23.716], [10.13, 5.599, 21.232], [6.572, 7.654, 22.482], [6.59, 9.662, 23.768], [8.319, 8.668, 21.22], [4.807, 10.697, 22.569], [4.828, 12.73, 23.834], [6.549, 11.708, 21.319], [0.028, 0.023, 17.968], [3.797, 0.94, 18.006], [1.071, 3.789, 18.003], [-1.653, 6.587, 17.994], [-4.316, 9.396, 17.993], [7.556, 1.845, 17.992], [4.874, 4.689, 18.031], [2.172, 7.494, 18.006], [-0.551, 10.291, 17.991], [11.348, 2.835, 17.962], [8.653, 5.638, 18.0], [6.0, 8.443, 17.998], [3.258, 11.232, 17.96], [5.447, 10.636, 16.732], [-4.858, 11.58, 16.711], [-0.551, 2.214, 16.734], [10.818, 5.028, 16.711], [8.152, 7.83, 16.713], [5.949, 0.281, 16.719], [3.245, 3.134, 16.749], [0.521, 5.962, 16.723], [-2.175, 8.758, 16.686], [9.738, 1.235, 16.733], [7.035, 4.058, 16.745], [4.348, 6.881, 16.749], [1.617, 9.674, 16.718], [1.616, 1.574, 15.231], [5.409, 2.492, 15.24], [2.707, 5.327, 15.243], [-0.003, 8.136, 15.194], [-2.715, 10.948, 15.188], [9.203, 3.43, 15.229], [6.511, 6.252, 15.236], [3.807, 9.074, 15.233], [1.08, 11.875, 15.218], [-1.099, 4.391, 15.217], [-3.798, 7.197, 15.185], [7.599, 10.018, 15.21], [11.922, 0.626, 15.233], [-0.006, 0.007, 13.936], [3.779, 0.947, 13.938], [1.08, 3.767, 13.948], [-1.626, 6.57, 13.914], [-4.342, 9.387, 13.909], [7.576, 1.867, 13.945], [4.874, 4.69, 13.963], [2.182, 7.513, 13.942], [-0.542, 10.327, 13.915], [11.375, 2.812, 13.937], [8.665, 5.615, 13.934], [5.969, 8.441, 13.943], [3.257, 11.262, 13.938], [5.42, 10.64, 11.14], [-4.878, 11.579, 11.14], [-0.542, 2.191, 11.14], [10.841, 5.007, 11.14], [8.131, 7.824, 11.14], [5.962, 0.313, 11.14], [3.252, 3.13, 11.14], [0.542, 5.946, 11.14], [-2.168, 8.763, 11.14], [9.757, 1.252, 11.14], [7.047, 4.068, 11.14], [4.336, 6.885, 11.14], [1.626, 9.701, 11.14], [3.794, 9.076, 9.857], [7.589, 10.014, 9.857], [11.925, 0.626, 9.857], [9.215, 3.442, 9.857], [6.504, 6.259, 9.857], [-2.71, 10.953, 9.857], [1.626, 1.565, 9.857], [-1.084, 4.381, 9.857], [-3.794, 7.198, 9.857], [1.084, 11.892, 9.857], [5.42, 2.504, 9.857], [2.71, 5.32, 9.857], [0.0, 8.137, 9.857], [0.0, 0.0, 8.358], [3.794, 0.939, 8.358], [1.084, 3.755, 8.358], [-1.626, 6.572, 8.358], [-4.336, 9.388, 8.358], [7.589, 1.878, 8.358], [4.878, 4.694, 8.358], [2.168, 7.511, 8.358], [-0.542, 10.327, 8.358], [11.383, 2.816, 8.358], [8.673, 5.633, 8.358], [5.962, 8.45, 8.358], [3.252, 11.266, 8.358], [5.42, 10.64, 7.083], [-4.878, 11.579, 7.083], [-0.542, 2.191, 7.083], [10.841, 5.007, 7.083], [8.131, 7.824, 7.083], [5.962, 0.313, 7.083], [3.252, 3.13, 7.083], [0.542, 5.946, 7.083], [-2.168, 8.763, 7.083], [9.757, 1.252, 7.083], [7.047, 4.068, 7.083], [4.336, 6.885, 7.083], [1.626, 9.701, 7.083]]}}], "run_times": ["starting structure from the learned potential PET-MAD, 2 runs (83 to 152 atoms): 26 to 42 s each on 16 vCPUs (AMD EPYC).", "r²SCAN+rVV10 relaxation in our DFT code (83 atoms): 288 s on 16 vCPUs (AMD EPYC).", "r²SCAN+rVV10 single point in our DFT code, 2 runs (83 to 152 atoms): 159 to 729 s each on 60 vCPUs (AMD EPYC).", "r²SCAN+rVV10 single points on the whole and its two parts in our DFT code (83 atoms): 142 s on 16 vCPUs (AMD EPYC).", "r²SCAN+rVV10 relaxation in our DFT code (152 atoms): 1,069 s on 60 vCPUs (AMD EPYC).", "r²SCAN+rVV10 single points on the whole and its two parts in our DFT code (152 atoms): 319 s on 60 vCPUs (AMD EPYC)."]}